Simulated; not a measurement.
{"formula": "CaBiO3", "space_group": "P2_1/c", "property": "spontaneous polarisation and its reversal", "method": {"name": "the symmetry of the structure as r²SCAN relaxed it, within 0.03 Å", "program": "dft", "known_error": "A shallow polar well can be lost in this method, as that of SbSI, a real ferroelectric, was in our tests."}, "notes": ["The values leave out spin–orbit coupling.", "The remaining notes are on the crystal's structure and ground state.", "With spin–orbit coupling a gap in r²SCAN is usually too narrow, so it needn't be nearer the real one than the gap without."], "structure": {"cell": {"a": 5.744, "b": 6.014, "c": 10.081, "beta": 124.41}, "sites": [["Ca", "4e", 0.228, 0.0566, 0.7445], ["Bi", "2a", 0, 0, 0], ["Bi", "2d", 0.5, 0, 0.5], ["O", "4e", 0.1395, 0.1807, 0.4393], ["O", "4e", 0.2458, 0.7087, 0.4213], ["O", "4e", 0.3971, 0.0692, 0.265]], "relaxed_in": "r²SCAN", "starting_structure": "a calculated one from the Open Quantum Materials Database"}, "values": {"spontaneous_polarisation_μC_per_cm2": 0}, "ground_state": {"method": "r²SCAN", "program": "dft", "energy_above_hull_meV_per_atom": 20, "magnetic_order": "none"}, "notes_on_the_results": {"notes": ["The polar starting structure relaxes into one that isn't polar, and so has nothing to reverse.", "The remaining notes are on the crystal's structure and ground state.", "The crystal's relaxation began in space group P2_1 with 20 atoms in the primitive cell, and ended within 0.03 Å of the higher symmetry of space group P2_1/c.", "The crystal lies 20 meV per atom above another structure of this formula, one from OQMD in space group R3.", "At its size, the gap in r²SCAN is typically 20 to 40% too narrow, by our tests, and can be under half the real one."]}}